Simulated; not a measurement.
{"film": "amorphous Ga–Zn oxide (Ga:Zn = 1:2)", "defect": "one N in place of an O", "series": "N atoms in place of O in amorphous Ga–Zn oxide (Ga:Zn = 1:2), from site to site", "method": "Plane-wave PAW DFT in our DFT code, at the one k-point (¼, ¼, ¼) and at the film's own fixed lattice. r²SCAN found the structures, with the middle of a smooth cutoff at 330 eV in the searches and then at 540 eV. HSE06, DD-PBE0 and HISS are single points at those structures, at 510 eV. DD-PBE0 has 1/ε∞ = 0.302 of exact exchange, by the film's calculated ε∞, and HISS is a double range-separated hybrid. An even number of electrons was relaxed without spin, and then tested for a lower magnetic state in r²SCAN, but not in the hybrids. \"HSE06, relaxed\" is no single point, but has each structure converged again in HSE06. At each charge DFT relaxed starting structures about the site. Where a first round of those gave a form of the wanted sort, with an even number of electrons, a learned potential proposed more. The lowest form of that sort was taken, which needn't be the lowest in the cell. Where hops were searched, it then settled, step by step, into any lower minimum that it reaches with its charge kept, either over less than 0.2 eV or, if that minimum is no hop away, by a way no higher than its lowest hop. The film wasn't annealed about it. At −1 it's the ion N³⁻ at the chosen O's site, or within 2.5 Å of it. At 0 that N has one hole, and at +1 it's bonded to a neighbouring O, wherever the two then lie. A lone N with two holes, or one that is bonded to several O, wasn't searched. A single hole counts as trapped if two atoms have at least 0.45 of its spin in r²SCAN, by Hirshfeld's moments. r²SCAN tends to spread a hole, and to distort the film too little about it. It may find none where a hybrid would, and the hybrids' single points may bind one too weakly. That, or a missed form, would make the correlation energy U too low. A formation energy has the Fermi level at the same method's conduction edge, counts N from ½N₂ and O from ½O₂ at rest, and has Kumagai and Oba's correction for a charge's images. A level (q/q′) is the Fermi level at which those charges' lowest forms tie. Unless they say otherwise, levels are counted from the same method's conduction edge in the perfect cell, with its atoms at rest, so a positive one is in the band. The valence edge is that cell's highest filled level, and a level under it means that the holes would rather be in the band. Two charges' forms may lie at different places, and what is calculated from both then includes the energy of that move. The edges are from a 2×2×2 mesh through Γ. Electrons that spread over more than a quarter of the atoms are the band's, and give no value. Atoms' charges and spins, lengths and harmonic wavenumbers are r²SCAN's, the last with all but the defect's own atoms held. A free energy adds the ideal gases, those atoms' modes and an O₂'s spin states, less the chosen O's three modes for each O of the film that those atoms include or replace, and no other change in the film's vibrations or edges. To see whether the glass itself had relaxed, each of r²SCAN's forms was undone and relaxed, which can miss a gain. A form one hop away wasn't, and may include one. It's the end of a hop that was recorded, and others may end lower. In, Ga and Zn count as bonded to O, F or N within 2.65, 2.35 and 2.5 Å, and to Cl within 0.35 more. Two anions are bonded within 2.1 Å, or 2.3 with Cl. A metal's count of O leaves out an added O₂. Its bond to O is broken or made if it passes that length by 0.15 Å on both sides. Coordinates are in Å from the middle of the defect's anions, or from the O that has most of a lone hole, as are a form's distances to the chosen site and to other forms. The film's change leaves out any atom that is added or taken out, with its bonds.", "film's_making": "The film is modelled by 7 cubic, periodic and stoichiometric cells of 156 atoms, with no surface and no hydrogen of their own. A learned potential cooled each from a melt, at 30 K/ps from 1,900 to 700 K, at no pressure. Most compositions were cooled more slowly, but those like this one then tend to crystallise. 1 more of this film's cells was dropped for beginning to crystallise. r²SCAN relaxed the cells to zero pressure, though a cube keeps a shear stress of about 1 GPa, and aged them: it put a vacancy (neutral, and +2) or a proton at each O, or a hydride beside each metal atom, relaxed, undid that and relaxed again, and kept any form that was over 0.04 eV lower with no O–O or metal–metal bond. A wider search can still find lower ones. A sputtered or ALD film isn't made so, and its structure may differ.", "known_errors": "At 30 sites of ten such defects in three compositions, r²SCAN's search was repeated with up to twice the starts and other random shakes. Of their 55 forms, 51 kept their energy within 0.05 eV. The other four differed by 0.3 to 0.5 eV (20 to 35% of r²SCAN's mean gap), two each way, so a search can miss a lower form. In cells four times as large, relaxed again in r²SCAN at the lower cutoff and with no new search, 55 formation energies moved by 0.13 eV, and 39 levels by 0.12 (root mean squares; both about 9% of that gap). Those of charged added O, of two holes and of two trapped electrons moved by up to 0.5. At the same structures, 16 r²SCAN levels differed in VASP by 0.04 eV, and 47 formation energies by 0.08 (root mean squares; 3 and 6% of that gap). From each method's conduction edge, 27 two-electron levels of added O, and of N, F or Cl in an O's place, lay on average 0.60 eV higher in r²SCAN than in the RPA with G₀W₀'s edge, and 0.42 higher in HSE06 (20 and 14% of G₀W₀'s gap). DD-PBE0's and HISS's differed from the RPA's by 2 and 4% of it (root mean squares).", "lab_check": "No energy or level of this defect in an amorphous film was compared with a measurement, so those and their trends with composition are unchecked. In crystals, the enthalpies of making Zn₃N₂, GaN and InN from their metals' oxides and N₂, with O₂ given off, were compared with measured ones, at 298 K and with r²SCAN's harmonic modes. HSE06's were 8% too low (0.39 eV for each N; a root mean square), which misses our bar of 0.2 eV, DD-PBE0's 8%, r²SCAN's 6% and HISS's 3%. HSE06's changes between metals were off by 22% of the measured changes, within our bar of 50%. In crystalline ZnO, the (0/−1) level's depth under the conduction edge was compared with a measured optical threshold. HSE06's was 45% too shallow (0.95 eV), which misses our bar of 0.3 eV, r²SCAN's 72%, DD-PBE0's 30% and HISS's 27%, though a threshold can overstate a level's depth. There HSE06 puts most of the neutral form's hole on N, as is observed. The level's change between oxides is unchecked. HSE06's gap of amorphous InGaZnO₄ is 21% under measured ones, and DD-PBE0's and HISS's are 8 to 9% over.", "cell": {"atoms": "Ga24 Zn48 O84", "side_Å": 12.61, "film's_density_g/cm³": 5.14}, "site": "cell 3, site 113 (GaZn3), an O that was chosen at random, apart from its cell's others", "that_O_in_the_perfect_film": {"its_metals_(and_how_many_O_each_has)": "Ga at 1.92 Å (4 O), Zn at 1.96 Å (4 O), Zn at 1.99 Å (4 O), Zn at 2.09 Å (4 O)", "Bader_charge_e": -1.29, "electron's_potential_energy_over_the_mean_at_O_eV": -0.62, "atoms_within_3.5_Å_of_it_xyz": "O 0.00 0.00 0.00; Ga -0.36 1.47 -1.18; Zn 0.10 0.50 1.89; Zn -1.37 -1.42 0.27; Zn 1.70 -1.21 -0.22; O 1.05 1.55 -2.35; O -1.47 1.68 2.03; O -2.06 1.12 -1.98; O 1.36 -1.98 -1.93; O -2.08 -1.82 -1.47; O 1.20 2.36 1.71; O -0.56 3.12 -0.39; O -2.58 -1.00 1.72; O 3.28 -0.14 -0.25; O 1.94 -2.33 1.35; Zn 2.83 1.16 -1.56; Ga -0.50 3.10 1.44"}, "cell's_gap_eV": {"r²SCAN": 1.33, "HSE06": 2.56, "DD-PBE0": 3.78, "HISS": 3.45, "HSE06, relaxed": 2.59}, "calculated_static_permittivity_in_the_correction": 10.6, "charges": [{"charge": "+1", "starting_structures": "33, of which 2 shared their charge with a band, or had no bond to hold it", "it_is": "N bonded to an O", "bonds": ["O–N at 1.543 Å"], "its_anions": [{"atom": "O", "its_metals_(and_how_many_O_each_has)": "Ga at 1.91 Å (4 O), Ga at 1.92 Å (4 O)", "Bader_charge_e": -0.92}, {"atom": "N", "its_metals_(and_how_many_O_each_has)": "Ga at 1.95 Å (3 O), Zn at 1.96 Å (3 O), Zn at 1.97 Å (3 O)", "Bader_charge_e": -0.88}], "from_the_chosen_site_Å": 1.57, "film's_change": {"furthest_move": "Zn by 1.19 Å", "move_over_0.5_Å": "4 Zn and 3 O", "bonds_broken": "4 Zn–O", "bonds_made": "3 Zn–O"}, "atoms_within_3.5_Å_xyz": "O -0.39 0.40 0.54; N 0.39 -0.40 -0.54; Ga 0.54 2.07 0.55; Zn 2.11 -0.55 0.42; Ga 0.46 0.78 -2.09; Zn -0.33 -2.22 -0.61; Ga -2.11 -0.32 1.01; O 0.35 2.42 -1.24; O 2.27 1.49 0.81; O 1.48 -1.19 2.16; O -2.02 -2.04 0.43; O -3.20 0.51 -0.21; O -1.12 0.41 -3.07", "its_own_atoms'_wavenumbers_cm⁻¹": [733, 690, 607, 550, 338, 268], "formation_energy_eV": {"r²SCAN": 5.58, "HSE06": 5.83, "DD-PBE0": 6.41, "HISS": 6.46, "HSE06, relaxed": 5.83}, "of_which_the_images'_correction_in_r²SCAN_eV": 0.11, "to_add_for_a_free_energy_eV": {"against": "1 bar of N₂ and 0.2 bar of O₂"}}, {"charge": "0", "starting_structures": "8, of which 1 shared their charge with a band, or had no bond to hold it", "its_anions": [{"atom": "N", "its_metals_(and_how_many_O_each_has)": "Zn at 1.93 Å (3 O), Ga at 1.94 Å (3 O), Zn at 1.95 Å (3 O), Zn at 2.06 Å (3 O)", "Bader_charge_e": -1.3, "spin": 0.49}], "atoms_with_at_least_0.1_of_the_hole's_spin": [{"atom": "N", "its_metals_(and_how_many_O_each_has)": "Zn at 1.93 Å (3 O), Ga at 1.94 Å (3 O), Zn at 1.95 Å (3 O), Zn at 2.06 Å (3 O)", "Bader_charge_e": -1.3, "spin": 0.49, "is_the_defect's_own_atom": true}], "from_the_chosen_site_Å": 0.03, "film's_change": {"furthest_move": "O by 0.12 Å"}, "atoms_within_3.5_Å_xyz": "N 0.00 0.00 0.00; Zn 0.19 0.50 1.85; Ga -0.35 1.48 -1.19; Zn -1.31 -1.42 0.23; Zn 1.67 -1.20 -0.20; O -1.43 1.65 1.98; O 1.35 -1.96 -1.91; O 1.06 1.60 -2.39; O -2.05 1.17 -2.03; O -2.09 -1.80 -1.51; O 1.22 2.42 1.73; O -0.55 3.15 -0.41; O -2.63 -1.01 1.61; O 3.23 -0.11 -0.25; O 1.97 -2.33 1.36; Zn 2.83 1.19 -1.58; Ga -0.49 3.11 1.42", "formation_energy_eV": {"r²SCAN": 4.34, "HSE06": 4.64, "DD-PBE0": 4.72, "HISS": 4.84, "HSE06, relaxed": 4.59}}, {"charge": "−1", "starting_structures": "22", "it_is": "a nitride ion", "its_anions": [{"atom": "N", "its_metals_(and_how_many_O_each_has)": "Ga at 1.88 Å (3 O), Zn at 1.90 Å (3 O), Zn at 1.93 Å (3 O), Zn at 1.96 Å (3 O)", "Bader_charge_e": -1.55}], "from_the_chosen_site_Å": 0.06, "film's_change": {"furthest_move": "O by 0.18 Å"}, "atoms_within_3.5_Å_xyz": "N 0.00 0.00 0.00; Ga -0.38 1.44 -1.15; Zn 0.01 0.44 1.85; Zn -1.37 -1.34 0.21; Zn 1.60 -1.10 -0.26; O 1.03 1.63 -2.38; O -1.52 1.73 2.13; O 1.37 -2.08 -1.93; O -2.10 1.18 -2.05; O -2.15 -1.80 -1.51; O -0.62 3.14 -0.40; O 1.17 2.47 1.73; O 1.94 -2.29 1.32; O -2.71 -0.98 1.62; Zn 2.75 1.16 -1.55; O 3.34 -0.21 -0.39; Ga -0.55 3.09 1.44", "its_own_atoms'_wavenumbers_cm⁻¹": [681, 576, 534], "highest_filled_Kohn–Sham_level,_where_it's_over_the_valence_edge_and_lies_at_the_defect,_from_the_conduction_edge_eV": {"r²SCAN": -0.93, "HSE06": -2.03, "DD-PBE0": -3.21, "HISS": -2.84, "HSE06, relaxed": -2.05}, "formation_energy_eV": {"r²SCAN": 3.29, "HSE06": 3.04, "DD-PBE0": 2.58, "HISS": 2.86, "HSE06, relaxed": 3.01}, "of_which_the_images'_correction_in_r²SCAN_eV": 0.15, "to_add_for_a_free_energy_eV": {"against": "1 bar of N₂ and 0.2 bar of O₂", "100 °C": -0.04}}], "between_the_charges'_forms_in_r²SCAN_Å": {"+1 and 0": 1.6, "+1 and −1": 1.6, "0 and −1": 0.1}, "levels_from_the_conduction_edge_eV": {"(+1/−1)": {"r²SCAN": -1.15, "HSE06": -1.4, "DD-PBE0": -1.91, "HISS": -1.8, "HSE06, relaxed": -1.41}, "(+1/0)": {"r²SCAN": -1.25, "HSE06": -1.19, "DD-PBE0": -1.69, "HISS": -1.61, "HSE06, relaxed": -1.24}, "(0/−1)": {"r²SCAN": -1.05, "HSE06": -1.61, "DD-PBE0": -2.14, "HISS": -1.98, "HSE06, relaxed": -1.58}}, "those_levels_over_the_valence_edge_eV": {"(+1/−1)": {"r²SCAN": 0.19, "HSE06": 1.16, "DD-PBE0": 1.86, "HISS": 1.65, "HSE06, relaxed": 1.18}, "(+1/0)": {"r²SCAN": 0.09, "HSE06": 1.37, "DD-PBE0": 2.09, "HISS": 1.84, "HSE06, relaxed": 1.35}, "(0/−1)": {"r²SCAN": 0.29, "HSE06": 0.95, "DD-PBE0": 1.64, "HISS": 1.47, "HSE06, relaxed": 1.01}}, "correlation_energy_U,_the_second_electron's_level_less_the_first's_eV": {"r²SCAN": 0.2, "HSE06": -0.42, "DD-PBE0": -0.45, "HISS": -0.37, "HSE06, relaxed": -0.34}, "stablest_of_these_charges_at_the_conduction_edge,_before_any_hop": {"r²SCAN": "−1", "HSE06": "−1", "DD-PBE0": "−1", "HISS": "−1", "HSE06, relaxed": "−1"}, "those_methods_agree_on_it": true, "formation_energy_of_this_site's_bare_vacancy,_before_any_settling_elsewhere,_by_charge_eV": {"+2": {"r²SCAN": 3.38, "HSE06": 3.66, "DD-PBE0": 4.75, "HISS": 4.58, "HSE06, relaxed": 3.69}, "0": {"r²SCAN": 3.11, "HSE06": 2.94, "DD-PBE0": 3.0, "HISS": 3.15, "HSE06, relaxed": 2.93}}, "energy_of_filling_it_from_½N₂,_with_electrons_at_the_conduction_edge_eV": {"from charge 0 to −1": {"r²SCAN": 0.18, "HSE06": 0.1, "DD-PBE0": -0.42, "HISS": -0.28, "HSE06, relaxed": 0.08}, "from charge +2 to −1": {"r²SCAN": -0.1, "HSE06": -0.62, "DD-PBE0": -2.17, "HISS": -1.72, "HSE06, relaxed": -0.68}}, "note_on_the_runs": "A run of rough relaxations has up to four, with the time of all and the steps of the longest.", "run_times": ["rough r²SCAN relaxations of a search, in our DFT code, 33 runs (156 atoms): 56 to 2,835 s each on 4 vCPUs (AMD EPYC, Intel Xeon).", "relaxations with a learned potential, and not DFT, 2 runs (156 atoms): 3 to 6 s each on one shared H100.", "r²SCAN relaxation and single point, in our DFT code, 4 runs (156 atoms): 150 to 329 s each on 8 vCPUs (AMD EPYC).", "single points in HSE06, DD-PBE0, HISS, with the search for lower states, in our DFT code, 4 runs (156 atoms): 36 to 101 s each on one H100.", "HSE06 relaxation and single point, in our DFT code, 4 runs (156 atoms): 20 to 45 s each on one H100.", "r²SCAN force constants by finite differences, in our DFT code, 3 runs (156 atoms): 247 to 597 s each on 8 vCPUs (AMD EPYC, Intel Xeon).", "the molecule N₂ in each method, with its modes, in our DFT code (2 atoms): 148 s on 8 vCPUs (AMD EPYC).", "the molecule O₂ in each method, in our DFT code (2 atoms): 43 s on one H200.", "single points in r²SCAN, HSE06, DD-PBE0, HISS, with the search for lower states, in our DFT code (156 atoms): 112 s on one H100.", "single points in HSE06, with the search for lower states, in our DFT code (156 atoms): 38 s on one H100."]}